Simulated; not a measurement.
{"formula": "Cr2NiIr2", "space_group": "C2/m", "property": "optical response and colour of a metal", "method": {"name": "r²SCAN", "program": "dft", "known_error": "In our tests on 21 metals, its reflectance near 633 nm missed the measured one by 4 percentage points in the median, but by 19 to 28 in copper, TiN and AuAl₂, and in an earlier test by 38 in VN."}, "notes": ["The spectrum is that of independent particles, without local fields or spin–orbit coupling. The free electrons' damping isn't calculated, but taken as 0.1 eV. The transitions between bands are smeared by 0.1 eV, and their lifetimes, which would smooth peaks and dips, are left out.", "A reflectance is a flat surface's at normal incidence, and the colour is that of its mirror reflection in daylight. They and ε are means over polarisations. The film is free-standing and has that mean ε, and the sunlight is AM1.5G. The sphere is far smaller than the wavelength, and a value for a range is a mean over photon energy.", "These are the figures of the magnetic order that is given, and can change much with that order. The plasma energy and colour can be far off if the moments are false.", "The lowest plasmon is taken as the first energy at which ε₁ rises through zero with an ε₂ under 2, or under 5 if that zero is sharp.", "The remaining notes are on the crystal's structure and ground state.", "r²SCAN puts the magnetic metals Cr, Fe and Co too low in energy beside many of their compounds, so one that has been made can seem unstable, most of all where that element is among its competing phases.", "r²SCAN can give a metal moments that are too large, or that the real one lacks, and can choose the wrong order."], "values": {"unscreened_plasma_energy_of_free_electrons_eV": 3.05, "least_unscreened_plasma_energy_over_polarisations_eV": 2.64, "polarisation_of_plasmon_and_onset": "in the direction in which the crystal conducts best", "lowest_plasmon_eV": null, "interband_onset_eV": null, "reflectance_percent": {"450 nm": 66, "550 nm": 68, "633 nm": 68, "650 nm": 68}, "permittivity_at_633_nm": {"ε1": -8.1, "ε2": 41}, "interband_ε2": {"0.5 eV": 102, "0.75 eV": 82, "1 eV": 81, "1.25 eV": 67, "1.5 eV": 56, "2 eV": 40, "3 eV": 22, "5 eV": 8.1}, "plasmonic_quality_−ε1/ε2_at_633_nm": 0.2, "colour_CIELAB": {"L*": 86, "a*": 0, "b*": 1, "C*": 1}, "sunlight_absorbed_by_an_opaque_piece_percent": 31, "daylight_through_a_10_nm_film_percent": 10, "width_of_hyperbolic_range_eV": 0.0, "absorption_of_a_small_sphere_in_water_um2_per_um3": {"400 to 700 nm": 8.5, "700 to 1350 nm": 2.3}, "mean_interband_ε2_from_800_to_2500_nm": 75}, "structure": {"cell": {"a": 8.244, "b": 3.72, "c": 5.898, "beta": 134.22}, "sites": [["Cr", "4i", 0.4074, 0, 0.6139], ["Ni", "2a", 0, 0, 0], ["Ir", "4i", 0.2039, 0, 0.7974]], "relaxed_in": "r²SCAN", "starting_structure": "a calculated one from the Alexandria database"}, "ground_state": {"method": "r²SCAN", "program": "dft", "energy_above_hull_meV_per_atom": 107, "magnetic_order": "antiferromagnetic"}, "notes_on_the_results": {"notes": ["The free electrons' plasma energy is 3.05 eV (3.4 along b, 3.1 at 18° from a and 2.6 at 26° from c). The plasmon is given for light polarised in the direction in which the crystal conducts best. That polarisation's ε₁ first rises through zero at 0.34 eV, but with an ε₂ of 147 that is too damped to count as a plasmon. That polarisation has no plasmon up to 24 eV.", "For light polarised in the direction in which the crystal conducts best, the ε₂ of the transitions between bands is already over 1 at 0.3 eV, the lowest energy that is looked at, so no onset is given.", "At 633 nm, depending on the polarisation, the reflectance runs from 67 to 69%, a contrast of 3 points by the unrounded values.", "The absorption of a small sphere of it in water has no strong, clear peak between 0.5 and 5 eV, but rises to 61 μm² per μm³ by 5 eV. The sphere's plasmon needs ε₁ near −3.5 and a small ε₂.", "From 1.15 eV to 1.68 eV, ε₁ is negative for one polarisation and positive for another. But to count as hyperbolic it has to be larger in size than ε₂ in both, and no such range is 0.05 eV wide. Within that stretch it comes nearest at 1.53 eV, where ε is −12 + 56i at 8° from a and 13 + 58i nearly perpendicular to the ab plane."]}, "run_times": {"this_property": ["r²SCAN single point with independent-particle optics (5 atoms, 1,568 k-points, 88 bands, k·p interpolation between the k-points, spin-polarised): 1.9 min on 16 vCPUs (AMD EPYC)."]}}